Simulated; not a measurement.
{"formula": "FePd4Cu4", "space_group": "I4/mmm", "property": "Bader charges", "method": {"name": "r²SCAN, with Bader's analysis of the density", "program": "our DFT code", "known_error": "In our tests on over 100 crystals, our DFT code's and VASP's mean charges of an element differed by 0.01 e in the median, and by about 0.3 e at most, in perchlorates, where our DFT code's match a calculation with all the electrons."}, "notes": ["A Bader charge is not an oxidation state: in a salt it's usually smaller, and in an alloy it also counts how the atoms share the space.", "Our own script averages the atoms' charges, and gives any maximum of the density on a bond between two like atoms of a non-metal or metalloid to those atoms.", "Electrons between the atoms, as in an electride, count as an atom's unless the density has a maximum there.", "The remaining notes are on the crystal's structure and ground state.", "r²SCAN puts the magnetic metals Cr, Fe and Co too low in energy beside many of their compounds, so one that has been made can seem unstable, most of all where that element is among its competing phases.", "r²SCAN can give a metal moments that are too large, or that the real one lacks, and can choose the wrong order."], "values": {"mean_charges_e": {"Fe": 0.73, "Pd": -0.31, "Cu": 0.13}, "mean_basin_volumes_Å3": {"Fe": 10.5, "Pd": 15.7, "Cu": 11.4}}, "structure": {"cell": {"a": 7.835, "c": 3.869}, "sites": [["Fe", "2a", 0, 0, 0], ["Pd", "8i", 0.3196, 0, 0], ["Cu", "8h", 0.3368, 0.3368, 0]], "relaxed_in": "r²SCAN", "starting_structure": "a calculated one from the Alexandria database"}, "ground_state": {"method": "r²SCAN", "program": "our DFT code", "energy_above_hull_meV_per_atom": 41, "magnetic_order": "ferromagnetic"}, "run_times": {"this_property": ["Our DFT code, r²SCAN single point with Bader charges (9 atoms, 1,280 k-points, spin-polarised): 55 s on 16 vCPUs (AMD EPYC)."]}}